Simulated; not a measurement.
{"formula": "VMn2Ru3", "space_group": "P4/mmm", "property": "orbital make-up of the electronic states", "method": {"name": "r²SCAN, with Löwdin's projections of the states", "program": "our DFT code", "known_error": "In our tests on 61 crystals, our DFT code and VASP agreed within 0.05 eV on a centre and 1 point on a share nine times in ten, but another choice of orbitals often changes a share by 10 to 60% of itself, and typically moves a centre by 0.1 eV, or by 0.3 for an early metal's d and 0.7 for a metal's p."}, "notes": ["Our DFT code projects the states on free atoms' orbitals, made orthogonal by Löwdin's method, and our own script averages over energy, so counts and shares are approximate.", "A shell's centre is the mean energy of the middle 80% of its filled states, over all its element's atoms, and its marks are the means around their 10% and 90% points. Its count includes its share of the bonds, so a formally empty shell has one too.", "Energies are from the Fermi level, and states are counted down to −12 eV, or −17 for V 3d. A shell may have gaps between its marks, so its centre is a mean and needn't be a level. Weight in a distant band can pull a mark far out, and the centre too.", "Densities of states are of both spins, and are converged to about 5%, except beside narrow peaks and in dips. Those at the Fermi level are averaged over about 0.1 eV, so beside a steep edge they take in its tail.", "The rest of the states lies in shells that aren't named, such as most elements' outer s, or in no orbital, as between the atoms. Most metals' empty p shells aren't projected on, so their neighbours' counts and shares take in part of that weight.", "The remaining notes are on the crystal's structure and ground state.", "r²SCAN can give a metal moments that are too large, or that the real one lacks, and can choose the wrong order.", "r²SCAN's large moments on Mn made several metals' volumes over 5% too large in our tests."], "values": {"filled_shells": {"V 3d": {"electrons_per_atom": 3.8, "centre_eV": -2.75, "lower_mark_eV": -4.7, "upper_mark_eV": -0.8}, "Mn 3d": {"electrons_per_atom": 5.5, "centre_eV": -2.76, "lower_mark_eV": -4.7, "upper_mark_eV": -0.9}, "Ru 4d": {"electrons_per_atom": 7.4, "centre_eV": -2.83, "lower_mark_eV": -4.8, "upper_mark_eV": -0.8}}, "states_at_the_fermi_level_per_eV_per_atom": 0.38, "mean_states_per_eV_per_atom_in_ranges_from_the_fermi_level": {"−1.5 to 0 eV": 1.09, "−0.3 to 0 eV": 0.52, "0 to 0.3 eV": 0.37, "0 to 1.5 eV": 0.94}, "shares_at_the_fermi_level_percent": {"Ru 4d": 48, "Mn 3d": 19, "V 3d": 16, "the rest": 18}, "states_at_the_fermi_level_per_eV_per_atom_of_its_element": {"V 3d": 0.36, "Mn 3d": 0.22, "Ru 4d": 0.37}}, "structure": {"cell": {"a": 3.006, "c": 8.969}, "sites": [["V", "1a", 0, 0, 0], ["Mn", "2g", 0, 0, 0.3359], ["Ru", "1d", 0.5, 0.5, 0.5], ["Ru", "2h", 0.5, 0.5, 0.159]], "relaxed_in": "r²SCAN", "starting_structure": "a calculated one from the Alexandria database"}, "ground_state": {"method": "r²SCAN", "program": "our DFT code", "energy_above_hull_meV_per_atom": 0, "magnetic_order": "antiferromagnetic"}, "notes_on_the_results": {"notes": ["Within 1.5 eV of the Fermi level the density of states, per eV and atom and averaged over about 0.1 eV, is highest (1.65) at −1.25 eV. Within 1.5 eV of the Fermi level it is lowest (0.36) at +0.10 eV."]}, "run_times": {"this_property": ["Our DFT code, r²SCAN single point with density of states (12 atoms, 432 k-points, 1,936-point k-mesh for the density of states, spin-polarised): 37 s on 16 vCPUs (AMD EPYC)."]}}